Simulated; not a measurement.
{"formula": "Yb2V2O7", "space_group": "Fd-3m", "property": "optical response and colour of a metal", "method": {"name": "r²SCAN+U (U = 1 eV on V)", "program": "dft", "known_error": "In our tests on 21 metals, its reflectance near 633 nm missed the measured one by 4 percentage points in the median, but by 19 to 28 in copper, TiN and AuAl₂, and in an earlier test by 38 in VN."}, "notes": ["The spectrum is that of independent particles, without local fields or spin–orbit coupling. The free electrons' damping isn't calculated, but taken as 0.1 eV. The transitions between bands are smeared by 0.1 eV, and their lifetimes, which would smooth peaks and dips, are left out.", "These are the figures of the magnetic order that is given, and can change much with that order. The plasma energy and colour can be far off if the moments are false. Correlation, which makes the electrons of a narrow f band heavier, is left out, so the real plasma energies are probably lower. r²SCAN+U misplaces the f levels of Yb, so the transitions from or to them are unreliable.", "The remaining notes are on the crystal's structure and ground state.", "One compound that might be among its lowest competing phases, Yb₂V₃O₉ (structure by analogy, space group P1, with 28 atoms in its primitive cell), went uncalculated, so the energy above the hull may be too low.", "A real form can lie above another if it is made at high pressure or temperature. DFT can also misrank two forms, as r²SCAN puts rutile above anatase, and hcp Co above bcc.", "r²SCAN binds trivalent Yb too weakly, by about 0.6 eV for each Yb atom beyond its usual error, and divalent YbCl₂ by 0.4, in our tests against measurement. It also puts Yb's filled 4f levels too high, which narrows the gap of a compound of divalent Yb or closes it.", "r²SCAN+U can choose the wrong magnetic order, or give one to a crystal that really has none."], "caution": "The crystal's structure or ground state is in some doubt; see the notes after the results.", "structure": {"origin_choice": 2, "cell": {"a": 9.922}, "sites": [["Yb", "16c", 0, 0, 0], ["V", "16d", 0.5, 0.5, 0.5], ["O", "8a", 0.125, 0.125, 0.125], ["O", "48f", 0.419, 0.125, 0.125]], "relaxed_in": "r²SCAN+U (U = 1 eV on V)", "starting_structure": "a calculated one from the Materials Project"}, "values": {"unscreened_plasma_energy_of_free_electrons_eV": null, "reflectance_percent": null, "colour_CIELAB": null}, "ground_state": {"method": "r²SCAN+U", "program": "dft", "energy_above_hull_meV_per_atom": 23, "magnetic_order": "ferrimagnetic", "kind_of_order_is_decided_in_this_method": false}, "notes_on_the_results": {"notes": ["The spectrum's k-mesh missed this metal's free electrons, so these figures lack their part, are false at low photon energies, and aren't given as values.", "The free electrons' plasma energy is 0.00 eV. With the transitions between bands, the lowest plasmon lies at 11.35 eV, where the mean ε₁ rises through zero and ε₂, with the free electrons' part, is 2.6. With such a loss a zero counts only if its width is under a fifth of its energy, and this one's width is 2.08 eV.", "The transitions between bands give a mean ε₂ of 0.81 at 0.5 eV, 1.3 at 1 eV, 2.0 at 2 eV, 4.0 at 3 eV and 3.8 at 5 eV. Up to 8 eV, it has 5 peaks, of which the lowest in energy and the most prominent are 3.1 at 1.3 eV, 6.4 at 3.9 eV, 6.1 at 6.4 eV and 5.5 at 7.3 eV. It is already over 1 at 0.3 eV, the lowest energy that is looked at, so no onset is given. But it falls under 1 higher up. Counting only energies below 5 eV, it stays there longest from 0.49 eV, and that stretch ends at 0.98 eV. A clear window, in which it stays under 1 just above the plasmon, is looked for only where the plasmon lies under 5 eV.", "At 633 nm (1.96 eV) the mean ε is 7.7 + 1.8i, which carries no surface plasmon at this wavelength, so that the quality −ε₁/ε₂ counts as 0, and a flat surface reflects 23%, as a mean over polarisations.", "It reflects 27% at 450 nm, 22% at 550 nm and 23% at 650 nm. In daylight that is a lightness L* of 55, with a* = 4 (red is positive and green negative) and b* = −5 (yellow is positive and blue negative), for a chroma of 6.", "An opaque piece absorbs 78% of sunlight (AM1.5G), and a free film 10 nm thick would pass 72% of daylight.", "A sphere of it in water, far smaller than the wavelength, has a cross-section for absorption, in μm² for each μm³, of 5.5 from 400 to 700 nm and 2.3 from 700 to 1350 nm, as means over photon energy. Between 0.5 and 5 eV its most prominent peak is at 4.44 eV, where it is 29 and ε is 3.6 + 4.3i. The sphere's plasmon needs ε₁ near −3.5 and a small ε₂.", "From 800 to 2500 nm the transitions between bands give a mean ε₂ of 1.4. Within that range their ε₂ is 0.81 at 0.5 eV, 0.02 at 0.75 eV, 1.3 at 1 eV, 2.7 at 1.25 eV and 1.7 at 1.5 eV.", "The remaining notes are on the crystal's structure and ground state.", "Another structure of this formula, one built by analogy with a form of Ca₂V₂O₇, in space group P-1, lies 12 meV per atom below the crystal.", "The magnetic order is undecided, since the lowest states are too close to rank with confidence.", "The crystal comes out as a metal with its U, which suits insulators: a U favours moments, and an order of charges or orbitals that would open a gap can be missed.", "Spin–orbit coupling takes the ground state's density of states at the Fermi level from 0.55 to 0.90 per eV per atom. So large a change may come from a sharp peak, and is then unreliable."]}, "run_times": {"this_property": ["r²SCAN+U single point with independent-particle optics (22 atoms, 432 k-points, 120 empty bands, spin-polarised): 13 min on 16 vCPUs (AMD EPYC)."]}}